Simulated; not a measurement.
{"material": "amorphous Si₇₀N₃₀ at 2.450 g/cm³", "family": "covalent amorphous films", "design": {"base": "Si", "second": "N", "second_percent": 30, "third": null, "third_percent": 0, "fourth": null, "fourth_percent": 0, "packing": 94}, "nominal_atomic_percent": {"N": 30.0, "Si": 70.0}, "method": "One cell of this glass, which learned potentials quenched from the melt and DFT then relaxed. One cell's values scatter about the glass's. Springs hindered gas molecules from forming while it was hot, and where there is Si they also hinder any O from bonding to C or H. The density is an input. So fast a quench leaves far more dangling bonds than a real film has, and the composition may really crystallise or unmix. VASP then calculated the cells in r²SCAN+rVV10 at one k-point, without spin. A cell counts as relaxed if no force is over 0.15 eV/Å. A learned potential proposes how the ions follow a strain or a field, and directions in which it slides are pinned. That can leave one cell's modulus a fifth too high. The moduli are Voigt's averages, an upper bound. Neighbours are counted within 0.4 Å of the sum of their covalent radii but not across four-membered rings, and their means are over the atoms other than hydrogen. The mean bond length averages each kind of bond's median, and leaves out bonds to hydrogen. The formation energy is from the elements' crystals and molecules, whose runs had their own cutoff and k-meshes, with no correction. The electrons' responses are plain r²SCAN's. The spectrum is of independent electrons on a finer mesh, with the empty bands raised by HSE06's shift. The index is at 633 nm, from ε∞ in a finite field, with that spectrum's dispersion. A defect's absorption can pull a cell's index below √ε∞.", "check_against_measurements": {"summary": "Against measurements on deposited films, at their measured densities, this method's mean error, and its root-mean-square error in a change, were: Young's modulus 15% high and 31% (9 cases, and 4 with no value); index 31% high and 76% (10 cases, and 7 with no value); dielectric constant κ 4% low and 23% (13 cases, and 1 with no value). Over amorphous materials of all sorts, they were 1% high and 2% for 50 bond lengths, and 1% high and 13% for 53 coordination numbers. The index did no better than predicting no change. No formation energy or thermal conductivity was compared.", "properties": {"Young's modulus": {"bar": "missed, with an error in a change of 31%, against a bar of 22% and 143% for predicting no change", "least_change_taken_as_resolved": "37%"}, "dielectric constant κ": {"bar": "missed, with an error in a change of 23%, against a bar of 15% and 40% for predicting no change", "least_change_taken_as_resolved": "27%"}, "mean bond length": {"bar": "missed, with an error in a change of 2.7% among films, against a bar of 2% and 22% for predicting no change", "least_change_taken_as_resolved": "4%"}, "mean coordination number": {"bar": "missed, with an error in a change of 13% (15% among films), against a bar of 10% and 69% for predicting no change", "least_change_taken_as_resolved": "17%"}}, "failed": {"refractive index": "an error in a change of 76%, against a bar of 3.5% and 18% for predicting no change"}}, "atoms_in_the_cell": {"N": 30, "Si": 70}, "density_g_per_cm3": 2.45, "youngs_modulus_gpa": 145.171, "mean_coordination": 3.6, "mean_bond_length_angstrom": 2.071, "formation_energy_ev_per_atom": -0.364, "pressure_gpa": -4.378, "static_dielectric_constant": 13.386, "refractive_index": 3.528, "bulk_modulus_gpa": 81.207, "shear_modulus_gpa": 60.385, "electronic_dielectric_constant": 10.311, "hse06_gap_between_levels_at_gamma_ev": 1.292, "failures": [], "structure_from_the_learned_potential": {"cubic_cell_side_angstrom": 11.738, "positions_angstrom": {"N": [[11.197, 8.291, 8.398], [9.941, 1.564, 8.976], [1.017, 7.781, 10.749], [9.63, 11.278, 10.784], [9.332, 2.499, 11.68], [5.482, 9.921, 8.688], [0.366, 10.438, 9.997], [10.764, 5.783, 7.079], [3.155, 7.926, 8.719], [3.197, 10.27, 10.183], [0.115, 1.429, 10.924], [4.089, 10.553, 1.213], [7.418, 9.602, 10.571], [5.418, 0.052, 10.889], [9.443, 10.607, 7.805], [0.423, 0.614, 6.485], [8.475, 9.976, 1.466], [10.015, 8.612, 11.039], [5.165, 7.991, 10.634], [3.166, 6.071, 11.009], [0.782, 3.304, 7.704], [7.748, 6.778, 10.986], [2.779, 0.97, 11.672], [1.919, 0.871, 8.938], [1.383, 7.423, 6.551], [1.176, 5.862, 8.861], [7.489, 0.25, 9.103], [1.958, 10.11, 7.597], [2.094, 3.456, 10.279], [11.128, 4.023, 10.125]], "Si": [[10.588, 9.456, 7.156], [9.391, 7.052, 11.569], [2.198, 6.902, 9.809], [7.251, 0.978, 7.504], [3.383, 1.684, 5.927], [5.329, 2.12, 7.112], [1.249, 6.408, 3.159], [10.847, 5.248, 11.413], [11.346, 11.518, 11.14], [8.264, 3.507, 4.31], [4.627, 0.175, 2.264], [8.922, 6.678, 2.127], [8.014, 8.772, 2.736], [1.773, 1.723, 10.477], [6.853, 7.991, 10.156], [8.863, 9.861, 11.462], [5.455, 5.12, 1.746], [9.5, 11.156, 4.509], [4.027, 8.873, 1.754], [3.246, 4.332, 11.298], [6.208, 3.086, 5.191], [4.019, 5.584, 5.429], [9.117, 11.474, 2.178], [7.354, 5.428, 5.326], [11.28, 0.994, 4.988], [9.082, 4.129, 0.59], [9.201, 11.73, 9.163], [5.99, 1.301, 0.266], [7.507, 3.657, 2.147], [3.356, 3.9, 2.03], [8.196, 1.616, 0.968], [5.651, 8.59, 3.488], [0.563, 6.983, 0.539], [1.713, 6.022, 5.478], [3.998, 11.455, 4.682], [5.537, 3.615, 10.964], [0.036, 8.8, 1.943], [5.748, 3.815, 8.609], [1.0, 0.647, 3.049], [2.089, 8.604, 2.998], [3.987, 3.466, 4.411], [0.793, 10.635, 6.392], [9.64, 8.846, 4.886], [1.879, 10.842, 9.168], [2.85, 1.564, 1.654], [6.435, 10.863, 9.834], [4.441, 7.009, 0.176], [10.77, 7.32, 3.441], [0.879, 4.185, 9.218], [5.697, 5.644, 7.161], [10.153, 2.932, 5.595], [7.172, 7.418, 7.87], [6.305, 9.439, 7.139], [4.246, 9.012, 9.541], [8.066, 4.324, 8.553], [10.513, 2.393, 10.413], [9.094, 2.426, 7.701], [1.885, 10.555, 4.267], [7.572, 5.033, 10.771], [8.937, 5.953, 7.099], [1.454, 1.676, 7.417], [11.376, 11.133, 1.666], [0.038, 4.426, 6.428], [0.199, 6.868, 7.74], [11.493, 8.787, 10.06], [4.591, 9.337, 5.577], [2.632, 8.535, 7.141], [8.171, 10.853, 6.52], [5.642, 6.297, 3.834], [3.826, 11.302, 11.407]]}}, "structure_relaxed_by_dft": {"cubic_cell_side_angstrom": 11.738, "positions_angstrom": {"N": [[11.165, 8.292, 8.426], [9.917, 1.559, 8.98], [1.012, 7.774, 10.744], [9.617, 11.245, 10.775], [9.339, 2.466, 11.683], [5.48, 9.902, 8.662], [0.345, 10.425, 9.998], [10.726, 5.786, 7.087], [3.146, 7.921, 8.701], [3.182, 10.253, 10.162], [0.104, 1.426, 10.902], [4.069, 10.536, 1.207], [7.421, 9.564, 10.534], [5.401, 0.019, 10.88], [9.428, 10.605, 7.795], [0.403, 0.615, 6.479], [8.448, 9.965, 1.472], [9.995, 8.56, 11.111], [5.16, 7.974, 10.61], [3.15, 6.085, 11.008], [0.765, 3.305, 7.699], [7.734, 6.754, 11.023], [2.76, 0.947, 11.672], [1.9, 0.858, 8.929], [1.343, 7.433, 6.569], [1.15, 5.864, 8.864], [7.475, 0.223, 9.085], [1.944, 10.108, 7.582], [2.074, 3.45, 10.278], [11.115, 4.03, 10.139]], "Si": [[10.578, 9.455, 7.169], [9.371, 6.979, 11.628], [2.189, 6.905, 9.79], [7.245, 0.97, 7.486], [3.391, 1.705, 5.916], [5.315, 2.097, 7.142], [1.31, 6.392, 3.173], [10.881, 5.204, 11.478], [11.33, 11.517, 11.135], [8.172, 3.583, 4.39], [4.606, 0.154, 2.267], [9.02, 6.768, 2.407], [8.001, 8.829, 2.802], [1.761, 1.713, 10.468], [6.852, 7.948, 10.125], [8.841, 9.837, 11.467], [5.506, 5.042, 1.772], [9.493, 11.175, 4.518], [4.044, 8.861, 1.753], [3.178, 4.351, 11.338], [6.155, 3.634, 5.578], [4.001, 5.631, 5.461], [9.127, 11.454, 2.17], [7.997, 5.895, 4.536], [11.256, 1.028, 4.985], [9.11, 4.076, 0.664], [9.188, 11.715, 9.154], [6.007, 1.26, 0.239], [7.475, 3.477, 2.187], [3.448, 3.814, 2.02], [8.199, 1.552, 0.913], [5.639, 8.588, 3.481], [0.623, 6.981, 0.558], [1.694, 6.049, 5.491], [3.975, 11.452, 4.674], [5.51, 3.596, 11.052], [0.149, 8.859, 1.901], [5.687, 3.77, 8.689], [0.963, 0.663, 3.04], [2.146, 8.581, 3.02], [3.988, 3.507, 4.448], [0.77, 10.63, 6.379], [9.657, 8.864, 4.89], [1.856, 10.829, 9.157], [2.831, 1.527, 1.668], [6.425, 10.84, 9.817], [4.442, 7.015, 0.173], [10.94, 7.475, 3.466], [0.861, 4.185, 9.215], [5.673, 5.499, 7.115], [10.112, 2.946, 5.593], [7.146, 7.334, 7.797], [6.302, 9.39, 7.121], [4.24, 9.005, 9.519], [8.018, 4.333, 8.494], [10.5, 2.393, 10.406], [9.081, 2.43, 7.708], [1.852, 10.551, 4.245], [7.609, 4.985, 10.801], [8.905, 5.962, 6.939], [1.454, 1.671, 7.402], [11.391, 11.127, 1.643], [0.006, 4.426, 6.428], [0.16, 6.867, 7.757], [11.469, 8.768, 10.088], [4.581, 9.34, 5.575], [2.612, 8.532, 7.132], [8.147, 10.839, 6.51], [5.69, 6.292, 3.856], [3.802, 11.278, 11.393]]}}, "run_times": ["melt and quenches on learned NEPs in LAMMPS, and an anneal on PET-MAD-S 1.6, 6 runs (100 atoms): 3,527 to 4,687 s each on 4 vCPUs (AMD EPYC).", "r²SCAN+rVV10 relaxation in VASP, 6 runs (100 atoms): 649 to 1,143 s each on 16 vCPUs (AMD EPYC).", "r²SCAN response to a field in VASP, 3 runs (100 atoms): 1,635 to 2,442 s each on 16 vCPUs (AMD EPYC).", "r²SCAN+rVV10 force constants in VASP, 3 runs (100 atoms): 531 to 884 s each on 16 vCPUs (AMD EPYC).", "r²SCAN+rVV10 elastic constants in VASP, 6 runs (100 atoms): 870 to 2,268 s each on 16 vCPUs (AMD EPYC).", "HSE06 levels in VASP, 4 runs (100 atoms): 92 to 138 s each on 16 vCPUs (AMD EPYC).", "r²SCAN optical spectrum in VASP, 4 runs (100 atoms): 573 to 886 s each on 16 vCPUs (AMD EPYC).", "r²SCAN response to a field in VASP, with no result: 6,929 s on 16 vCPUs (AMD EPYC)."]}